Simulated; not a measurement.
{"formula": "YRh5Sb2", "space_group": "Immm", "property": "Mössbauer parameters", "of": {"nucleus": "121Sb"}, "method": {"name": "r²SCAN", "program": "dft", "known_error": "In our tests its isomer shifts missed 16 measured ones by 0.5 mm/s on average, and its quadrupole couplings missed 83 measured ones of various elements, three of them Sb's, by 10% in the median."}, "notes": ["The parameters are for atoms at rest. Velocities are for the γ ray of 37.13 keV. The coupling is eQVzz, for the ground level's tabulated quadrupole moment Q of −543 mb (Stone, IAEA, INDC(NDS)-0833, 2021).", "The isomer shift is against InSb, from the density at the nucleus by a straight line that is fitted to the measured shifts of 16 sites. In our tests that line put InSb itself at +0.47 mm/s, and not at zero. How well it ranks similar crystals hasn't been tested.", "Spin–orbit coupling is left out, which can move the gradients at and beside Sb. In our tests it moved some heavy elements' by next to nothing, and Bi's in Bi₂Se₃ by over half."], "structure": {"cell": {"a": 3.87, "b": 7.16, "c": 10.423}, "sites": [["Y", "2a", 0, 0, 0], ["Rh", "2d", 0.5, 0, 0.5], ["Rh", "8l", 0, 0.1964, 0.3676], ["Sb", "4j", 0.5, 0, 0.2535]], "relaxed_in": "r²SCAN", "starting_structure": "a calculated one from the Alexandria database"}, "values": {"sites": {"Sb": {"isomer_shift_mm_per_s": 2.48, "quadrupole_coupling_mm_per_s": -5.16, "Vzz_1e21_V_per_m2": 11.8, "asymmetry": 0.76, "Vzz_axis": "along a"}}}, "ground_state": {"method": "r²SCAN", "program": "dft", "energy_above_hull_meV_per_atom": 88, "magnetic_order": "none"}, "notes_on_the_results": {"notes": ["By Löwdin's projections, Sb's valence shell holds 1.48 s and 3.31 p electrons, of which the p orbital along the axis of Vzz holds 1.07 electrons, and the two across it 1.12 each on average. These counts move charge from anions to cations, so they compare only between sites with like neighbours, and to about 0.03 electron. In our tests an imbalance of under 0.2 electron followed the gradient poorly. In a few test crystals an s electron was worth about −19 mm/s of shift, and a p electron +1."]}, "run_times": {"this_property": ["r²SCAN single point with electric field gradients, 2 runs (8 atoms): 13 s (1,296 k-points) and 32 s (3,024 k-points) on 16 vCPUs (Intel Xeon).", "r²SCAN single point (8 atoms, 640 k-points): 36 s on 4 vCPUs (Intel Xeon).", "Together these used 14 vCPU-minutes."]}}